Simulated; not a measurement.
{"title": "CBr₄(g) → CBr₃* + Br*, at two bonded surface atoms (bare In and bare N) on InN(10-10)", "sort": "dissociative adsorption", "process": "epitaxy on InN from the vapour, or its doping, pretreatment or contamination", "equation": "CBr₄(g) → CBr₃* + Br*", "surface": "InN(10-10): the unreconstructed m-plane. It is clean. The site is two bonded surface atoms (In and N), which are bare. In the equation, * marks a group on the surface.", "molecules": ["carbon tetrabromide"], "series": [{"series": "dissociative adsorption, as the reaction changes (crystal: InN; face: (10-10); cover of the other sites: none; at two bonded surface atoms (bare In and bare N))", "what_changes": "the reaction", "here": "CBr₄(g) → CBr₃* + Br*"}, {"series": "dissociative adsorption, as the crystal changes (reaction: CBr₄(g) → CBr₃* + Br*; face: (10-10); cover of the other sites: none; site: two bonded surface atoms)", "what_changes": "the crystal", "here": "InN, at two bonded surface atoms (bare In and bare N)"}, {"series": "dissociative adsorption, as the face changes (reaction: CBr₄(g) → CBr₃* + Br*; crystal: InN; cover of the other sites: none)", "what_changes": "the face", "here": "(10-10), at two bonded surface atoms (bare In and bare N)"}], "method": {"slab": "The slab has 6 atomic layers, and was built at the bulk's r²SCAN+rVV10 lattice constants. Its lowest two layers are held, as is the underside's ending of H. The top's reconstruction and cover were chosen, and weren't tested against others. For this record DFT relaxed all but the 48 held atoms of the slab's 112 (In₄₈N₄₈H₁₆), in a periodic cell of 14.15 by 11.41 Å at 90° (1.61 nm²) that is 27.5 Å high.", "dft": "Plane-wave PAW DFT in our DFT code, with a cutoff of 510 eV (around which the plane waves fade out), a 2×2 mesh of k-points shifted from Γ by 0.5 and 0.5 of a step, Gaussian smearing of 0.02 eV and a dipole correction. Each gas is one molecule in a box, at the same cutoff. Structures were converged on r²SCAN+rVV10's own forces, to 0.03 eV/Å unless a doubt says otherwise, by our optimiser, in which a learned potential only chooses the next point. Each energy is then a single point with a search for lower electronic states, magnetic ones included. The values in HSE06-D3(BJ), rev-vdW-DF2 and RPBE are such single points on r²SCAN+rVV10's structures, and not those methods' own minima or saddles. RPBE has no dispersion term, so can put a state that dispersion binds, as it does a large adsorbed molecule, far too high.", "search": "Paths were searched with the potential PET-MAD (PET-MAD-S 1.6, learned from r²SCAN without spin), with D3(BJ) added. From 2 choices of reacting atoms it relaxed 94 poses with the bonds half made, tried to climb from 1 of them to saddles, and drove the bonds from 10 other starts, and found 6 paths, repeats included. The choices were of these sorts: CBr₃ goes to the In atom and Br to the N atom; CBr₃ goes to the N atom and Br to the In atom. One of the lowest paths was then tried in DFT. Each saddle has a negative curvature in DFT, and was followed down on both sides. A lower path, or another reaction altogether, may exist. Any barrier between the gas and the path's start wasn't searched for in DFT.", "zero_point_terms": "They are harmonic, from the vibrations of 11 atoms at and around the reacting bonds, with all the others held. Each is for r²SCAN+rVV10's own states, and needn't suit a method whose value is between others.", "warnings": "The optimiser's points go through the program's interface for dynamics, which can warn of a trajectory's energy whenever the search jumps to an unrelated structure. A real change of electronic state at a given structure shows against its single point, and is then listed as a doubt."}, "known_errors": ["This sort of step missed our check against measurements. Against 3 measured activation energies of hydrides' and HCl's sticking on Si(001) and Ge(001), with zero-point terms added and the lowest of our mechanisms for each, r²SCAN+rVV10 was off by 0.33 eV on average (98% of their mean size), and too low in each. On the same structures the error was 0.26 eV (77%) in HSE06-D3(BJ), 0.21 eV (62%) in rev-vdW-DF2, 0.19 eV (57%) in RPBE. An apparent activation energy of sticking is only a rough measure of the saddle's energy from the gas.", "In 94 random steps of this kind, a second search with two to four times the tries found a path more than 0.1 eV lower, or one with no barrier, in 6, where barriers averaged 1.0 eV. Six slower ones hadn't ended, and neither search can find a mechanism that wasn't among its routes.", "On our structures, mostly of non-metals, VASP's single points repeated 133 of r²SCAN+rVV10's barriers to 0.008 eV on average (1% of their mean size), and 159 reaction energies to 0.012 eV (1%). A finer k-mesh moved such values by under 0.01 eV on average (under 1%), and by 0.17 eV at most.", "Energies are electronic ones, extrapolated to no smearing, with no zero-point, thermal or entropy terms and no spin–orbit coupling. They hold for this slab and coverage, and the slab's size wasn't varied for this case."], "reacting_bonds": {"site_and_mechanism": "CBr₃ goes to the In atom and Br to the N atom", "bonds_to_form": ["C113–In2", "Br114–N6"], "bonds_to_break": ["C113–Br114"]}, "outcome": "One saddle was found on the path.", "values": [{"quantity": "barrier", "definition": "The energy of the saddle less that of the adsorbed complex. The path itself starts 0.05 eV above the latter, and no barrier between those two was calculated.", "eV": {"r²SCAN+rVV10": 0.58, "HSE06-D3(BJ)": 0.63, "rev-vdW-DF2": 0.65, "RPBE": 0.69}, "agreement": "The slab's 3 methods with dispersion span 0.07 eV, or 12% of r²SCAN+rVV10's value.", "zero_point_term_to_add_eV": {"r²SCAN+rVV10": -0.03}}, {"quantity": "saddle's energy from the gas", "definition": "The energy of the saddle less that of the reactants apart. It's negative where the saddle lies below the gas's level.", "eV": {"r²SCAN+rVV10": -0.71, "HSE06-D3(BJ)": -0.71, "rev-vdW-DF2": -0.43, "RPBE": 0.54}, "agreement": "The slab's 3 methods with dispersion agree on the sign, and span 0.28 eV, or 39% of r²SCAN+rVV10's value. RPBE, without dispersion, has the opposite sign to r²SCAN+rVV10.", "zero_point_term_to_add_eV": {"r²SCAN+rVV10": -0.03}}, {"quantity": "reverse barrier", "definition": "The energy of the saddle less that of the path's end.", "eV": {"r²SCAN+rVV10": 1.33, "HSE06-D3(BJ)": 1.53, "rev-vdW-DF2": 1.26, "RPBE": 1.12}, "agreement": "The slab's 3 methods with dispersion span 0.27 eV, or 20% of r²SCAN+rVV10's value.", "zero_point_term_to_add_eV": {"r²SCAN+rVV10": -0.03}}, {"quantity": "adsorption energy", "definition": "The energy of the adsorbed complex less that of the reactants apart. It's negative where the gas binds, before it reacts. Only places near the reacting sites were searched.", "eV": {"r²SCAN+rVV10": -1.29, "HSE06-D3(BJ)": -1.35, "rev-vdW-DF2": -1.09, "RPBE": -0.15}, "agreement": "The slab's 3 methods with dispersion agree on the sign, and span 0.26 eV, or 20% of r²SCAN+rVV10's value. RPBE, without dispersion, has the same sign as r²SCAN+rVV10.", "zero_point_term_to_add_eV": {"r²SCAN+rVV10": 0.01}}, {"quantity": "reaction energy", "definition": "The energy of the path's end less that of the reactants apart. It's negative where the step releases energy. The product is the minimum in which this path ends, and may not be the lowest.", "eV": {"r²SCAN+rVV10": -2.04, "HSE06-D3(BJ)": -2.24, "rev-vdW-DF2": -1.69, "RPBE": -0.57}, "agreement": "The slab's 3 methods with dispersion agree on the sign, and span 0.55 eV, or 27% of r²SCAN+rVV10's value. RPBE, without dispersion, has the same sign as r²SCAN+rVV10.", "zero_point_term_to_add_eV": {"r²SCAN+rVV10": 0.0}}], "rate_constants": {"about": "log₁₀ of rates in s⁻¹ over one saddle at one site, by harmonic transition-state theory. Each takes its method's energies, and r²SCAN+rVV10's quantum vibrations of the atoms that the zero-point terms cover, with those under 50 cm⁻¹ raised to that. The spread is that of the methods with dispersion. It isn't the whole error, since tunnelling, other paths, anharmonic motion and the other atoms' entropy are left out. None is given where a barrier is too low for the theory, or from a molecule that the method binds by under 3kT. They haven't been checked against measurements, and aren't rates of growth or etching.", "tables": [{"of": "From the gas over the saddle. It's for a free site and an ideal gas at 1 Torr, and holds while adsorbed molecules mostly desorb again. None is given where they would mostly fill the site.", "rates": [{"celsius": 400, "log10_per_second": {"r²SCAN+rVV10": null, "HSE06-D3(BJ)": null, "rev-vdW-DF2": 4.1, "RPBE": -3.2}}, {"celsius": 550, "log10_per_second": {"r²SCAN+rVV10": null, "HSE06-D3(BJ)": null, "rev-vdW-DF2": 3.6, "RPBE": -2.3}}, {"celsius": 700, "log10_per_second": {"r²SCAN+rVV10": null, "HSE06-D3(BJ)": null, "rev-vdW-DF2": 3.4, "RPBE": -1.7}}]}, {"of": "From the adsorbed complex over the saddle. The molecule can desorb instead, so this doesn't rank gases by how readily they react.", "rates": [{"celsius": 400, "log10_per_second": {"r²SCAN+rVV10": 8.6, "HSE06-D3(BJ)": 8.2, "rev-vdW-DF2": 8.0, "RPBE": null}, "spread_in_decades": 0.6}, {"celsius": 550, "log10_per_second": {"r²SCAN+rVV10": 9.3, "HSE06-D3(BJ)": 9.0, "rev-vdW-DF2": 8.9, "RPBE": null}, "spread_in_decades": 0.4}, {"celsius": 700, "log10_per_second": {"r²SCAN+rVV10": 9.9, "HSE06-D3(BJ)": 9.6, "rev-vdW-DF2": 9.5, "RPBE": null}, "spread_in_decades": 0.4}]}, {"of": "Backwards from the path's end over the saddle.", "rates": [{"celsius": 400, "log10_per_second": {"r²SCAN+rVV10": 3.0, "HSE06-D3(BJ)": 1.5, "rev-vdW-DF2": 3.5, "RPBE": 4.6}, "spread_in_decades": 2.0}, {"celsius": 550, "log10_per_second": {"r²SCAN+rVV10": 4.8, "HSE06-D3(BJ)": 3.6, "rev-vdW-DF2": 5.2, "RPBE": 6.1}, "spread_in_decades": 1.6}, {"celsius": 700, "log10_per_second": {"r²SCAN+rVV10": 6.0, "HSE06-D3(BJ)": 5.0, "rev-vdW-DF2": 6.4, "RPBE": 7.1}, "spread_in_decades": 1.4}]}]}, "states": {"about": "All of these are r²SCAN+rVV10's, unless a key names another method. An atom's number is its place in the cell, and a bonded neighbour is any atom within about 1.3 times the sum of the covalent radii, which at a saddle can be a mere contact. Energies count from the surface before the step, with any arriving gas far away. An imaginary wavenumber is from DFT's curvature along a direction that the optimiser's model gave, so its size is a lower limit. A slab's gap and edges are those of the whole thin slab at its k-points, surface states and underside included, so they aren't the material's own. Those points omit Γ, so they can overstate even the slab's gap, and serve only to compare states. Where a molecule has no bound empty level, its LUMO is a state of its box. The dipole is the whole cell's, and is positive where its positive end is on top.", "in_order": [{"state": "the surface before the step", "is": "a minimum", "bonded_neighbours_Å": {"In2": "N6 2.04, N23 2.12, N22 2.12", "N6": "In2 2.04, In27 2.11, In26 2.11"}, "bader_charges_e": {"In2": 1.42, "N6": -1.45}, "gap_eV": {"r²SCAN+rVV10": 1.18, "HSE06-D3(BJ)": 1.79}, "band_edges_from_the_vacuum_eV": {"r²SCAN+rVV10": {"highest_filled": -5.41, "lowest_empty": -4.24}, "HSE06-D3(BJ)": {"highest_filled": -5.73, "lowest_empty": -3.94}}, "dipole_e_Å": 0.52}, {"state": "the arriving gas", "is": "a molecule of CBr₄", "lengths_Å": {"C113–Br114": 1.94}, "bonded_neighbours_Å": {"C113": "Br114 1.94, Br115 1.94, Br117 1.94, Br116 1.94", "Br114": "C113 1.94"}, "bader_charges_e": {"C113": -0.02, "Br114": 0.01}, "homo_lumo_gap_eV": {"r²SCAN+rVV10": 3.76, "HSE06-D3(BJ)": 4.81}}, {"state": "the adsorbed complex", "is": "a minimum off the path, the lowest that was found with the gas whole, which may lie at another site", "energy_eV": -1.29, "lengths_Å": {"C113–Br114": 1.93, "Br115–In9": 2.93, "Br115–N5": 2.44}, "bonded_neighbours_Å": {"N5": "In1 2.07, In25 2.14, In26 2.14", "In9": "N13 2.06, N29 2.14, N30 2.14, Br115 2.93", "C113": "Br114 1.93, Br116 1.95, Br117 1.98, Br115 2.07", "Br114": "C113 1.93", "Br115": "C113 2.07, In9 2.93"}, "bader_charges_e": {"N5": -1.39, "In9": 1.5, "C113": -0.08, "Br114": -0.01, "Br115": 0.02, "sum over the atoms from the gas": -0.18}, "gap_eV": {"r²SCAN+rVV10": 1.1, "HSE06-D3(BJ)": 1.74}, "dipole_e_Å": 0.53, "other_bonds_since_the_reactants": "In9–Br115 formed"}, {"state": "the path's start", "is": "a minimum", "energy_eV": -1.24, "lengths_Å": {"C113–In2": 3.8, "Br114–N6": 3.2, "C113–Br114": 1.95}, "other_bonds_since_the_reactants": "In1–Br115, In2–Br114, In2–Br116 and In18–Br116 formed"}, {"state": "the saddle", "is": "a saddle", "energy_eV": -0.71, "lengths_Å": {"C113–In2": 3.7, "Br114–N6": 2.05, "C113–Br114": 2.61}, "angles_deg": {"Br114–C113–In2": 48, "C113–Br114–N6": 137}, "imaginary_wavenumber_per_cm": 64, "bonded_neighbours_Å": {"In2": "N22 2.10, N23 2.11, N6 2.19, Br114 2.76, Br116 2.84", "N6": "Br114 2.05, In27 2.15, In26 2.16, In2 2.19", "C113": "Br117 1.93, Br116 2.06, Br115 2.18", "Br114": "N6 2.05, In2 2.76"}, "bader_charges_e": {"In2": 1.56, "N6": -1.22, "C113": -0.04, "Br114": -0.01, "sum over the atoms from the gas": -0.51}, "gap_eV": {"r²SCAN+rVV10": 1.05, "HSE06-D3(BJ)": 1.67}, "dipole_e_Å": 0.22, "other_bonds_since_the_reactants": "In1–Br115 and In2–Br116 formed"}, {"state": "the path's end", "is": "a minimum", "energy_eV": -2.04, "lengths_Å": {"C113–In2": 2.24, "Br114–N6": 1.95, "C113–Br114": 4.12}, "bonded_neighbours_Å": {"In2": "N23 2.16, N22 2.16, N6 2.22, C113 2.24", "N6": "Br114 1.95, In27 2.20, In26 2.21, In2 2.22", "C113": "Br117 1.95, Br116 1.97, Br115 1.99, In2 2.24", "Br114": "N6 1.95, In10 2.95"}, "bader_charges_e": {"In2": 1.54, "N6": -1.15, "C113": -0.28, "Br114": 0.0, "sum over the atoms from the gas": -0.55}, "gap_eV": {"r²SCAN+rVV10": 1.04, "HSE06-D3(BJ)": 1.69}, "dipole_e_Å": 0.33, "other_bonds_since_the_reactants": "In10–Br114 formed"}]}, "structures": {"about": "Positions in Å of the reacting groups and the atoms that hold them, with the vacuum along +z. The slab is periodic in its plane, so two bonded atoms may be printed a cell apart. The minima and saddles are r²SCAN+rVV10's.", "the path's start": "In1 1.78 2.97 14.68; In2 5.28 2.98 14.65; N6 5.32 5.03 14.80; In10 5.30 8.65 14.55; In18 3.51 -0.02 13.82; N22 3.53 2.13 13.77; N23 7.06 2.13 13.81; In26 3.53 5.64 13.87; In27 7.08 5.66 13.86; C113 3.74 1.92 17.96; Br114 4.42 3.71 17.57; Br115 1.80 1.89 17.48; Br116 4.67 0.59 16.69; Br117 3.91 1.47 19.83", "the saddle": "In1 1.79 2.98 14.79; In2 5.28 2.73 14.66; N6 5.29 4.93 14.63; In10 5.30 8.71 14.51; In18 3.50 -0.04 13.87; N22 3.48 2.12 13.77; N23 7.10 2.11 13.78; In26 3.45 5.66 13.77; In27 7.15 5.68 13.86; C113 4.00 2.69 18.12; Br114 4.88 4.64 16.62; Br115 1.94 2.41 17.48; Br116 4.95 1.22 17.04; Br117 4.01 2.12 19.97", "the path's end": "In1 1.81 2.92 14.63; In2 5.30 2.87 14.93; N6 5.31 5.08 14.75; In10 5.30 8.60 14.60; In18 3.55 -0.02 13.89; N22 3.61 2.16 13.79; N23 7.01 2.16 13.83; In26 3.42 5.66 13.76; In27 7.19 5.67 13.76; C113 5.13 2.15 17.05; Br114 5.32 6.20 16.34; Br115 3.44 1.10 17.13; Br116 6.68 0.97 17.37; Br117 5.07 3.46 18.48"}, "run_times": ["relaxations with the learned potential PET-MAD and D3(BJ) (112 atoms): 45 s on 8 vCPUs (AMD EPYC).", "search for the step's paths with the learned potential PET-MAD and D3(BJ) (117 atoms): 3,321 s on 16 vCPUs (AMD EPYC).", "r²SCAN+rVV10 relaxation in our DFT code, with the learned potential PET-MAD choosing the steps, 2 runs (112 to 117 atoms): 90 to 171 s each on 16 vCPUs (AMD EPYC, Intel Xeon).", "r²SCAN+rVV10 single point in our DFT code, with a search for lower electronic states, 5 runs (112 to 117 atoms): 135 to 545 s each on 16 vCPUs (AMD EPYC, Intel Xeon, Intel Xeon 6975P-C).", "r²SCAN+rVV10 relaxation of a molecule in our DFT code, with the learned potential PET-MAD choosing the steps (5 atoms): 15 s on 8 vCPUs (AMD EPYC).", "r²SCAN+rVV10 single point of a molecule in our DFT code, with a search for lower electronic states (5 atoms): 13 s on 8 vCPUs (AMD EPYC).", "r²SCAN+rVV10 search for saddles and their ends in our DFT code, with the learned potential PET-MAD choosing the steps (117 atoms): 918 s on 16 vCPUs (AMD EPYC).", "rev-vdW-DF2 single point of a molecule in our DFT code, with a search for lower electronic states (5 atoms): 54 s on 8 vCPUs (Intel Xeon).", "RPBE single point of a molecule in our DFT code, with a search for lower electronic states (5 atoms): 26 s on 8 vCPUs (Intel Xeon).", "HSE06-D3(BJ) single point of a molecule in our DFT code, with a search for lower electronic states (5 atoms): 25 s on 8 vCPUs (AMD EPYC 9755).", "rev-vdW-DF2 single point in our DFT code, with a search for lower electronic states (112 atoms): 104 s on 16 vCPUs (AMD EPYC).", "RPBE single point in our DFT code, with a search for lower electronic states (112 atoms): 97 s on 16 vCPUs (AMD EPYC).", "HSE06-D3(BJ) single point in our DFT code, with a search for lower electronic states (112 atoms): 27 s on one H100.", "rev-vdW-DF2 single points on 3 structures in our DFT code, with a search for lower electronic states (117 atoms): 707 s on 16 vCPUs (Intel Xeon).", "RPBE single points on 3 structures in our DFT code, with a search for lower electronic states (117 atoms): 875 s on 16 vCPUs (Intel Xeon).", "HSE06-D3(BJ) single points on 3 structures in our DFT code, with a search for lower electronic states (117 atoms): 102 s on one H100.", "r²SCAN+rVV10 force constants by finite differences in our DFT code, 4 runs (112 to 117 atoms): 878 to 2,526 s each on 16 vCPUs (AMD EPYC, Intel Xeon).", "r²SCAN+rVV10 force constants by finite differences in our DFT code (5 atoms): 112 s on 8 vCPUs (AMD EPYC 9755)."]}